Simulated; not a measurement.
{"material": "amorphous Sn₆₄W₂₀Al₁₆ oxide", "family": "amorphous oxide semiconductors", "design": {"base": "Sn", "second": "Al", "second_percent": 16, "third": "W", "third_percent": 20, "fourth": null, "fourth_percent": 0}, "nominal_atomic_percent": {"Al": 5.13, "O": 67.95, "Sn": 20.51, "W": 6.41}, "method": "One cell of this glass, which learned potentials quenched from the melt and DFT then relaxed. One cell's values scatter about the glass's. Springs kept the hot anions from pairing. So fast a quench leaves more disorder than a real glass has, and the composition may really crystallise or unmix. VASP then calculated the cells in r²SCAN+rVV10 at one k-point, without spin. A cell counts as relaxed if no force is over 0.15 eV/Å. A learned potential proposes how the ions follow a strain or a field, and directions in which it slides are pinned. That can leave one cell's modulus a fifth too high. The moduli are Voigt's averages, an upper bound. Neighbours are counted within 1.32 times the cation's usual distance to its three nearest anions, and their means are over the cations. The mean bond length averages each kind of bond's median. The formation energy is from the elements' crystals and molecules, whose runs had their own cutoff and k-meshes, with no correction. The electrons' responses are plain r²SCAN's. The spectrum is of independent electrons on a finer mesh, with the empty bands raised by HSE06's shift. Tauc's line is fitted where α is 30,000 to 200,000 per cm, and no gap is given where it ends well below the cells' lowest transitions. The index is at 633 nm, from ε∞ in a finite field, with that spectrum's dispersion.", "check_against_measurements": {"summary": "Against measurements on dense films and bulk glasses of oxides and oxynitrides, this method's mean error, and its root-mean-square error in a change, were: density 1% low and 5% (45 cases); Young's modulus 18% low and 21% (29 cases); index 1% high and 3% (34 cases); dielectric constant κ 3% low and 37% (76 cases); Tauc gap 13% low and 23% (31 cases, and 1 with no value). Over amorphous materials of all sorts, they were 1% high and 2% for 50 bond lengths, and 1% high and 13% for 53 coordination numbers. No formation energy or thermal conductivity was compared.", "properties": {"density": {"bar": "met", "least_change_taken_as_resolved": "12%"}, "Young's modulus": {"bar": "missed, with an error in a change of 21% (23% among films), against a bar of 11% and 64% for predicting no change", "least_change_taken_as_resolved": "26%"}, "refractive index": {"bar": "missed, with an error in a change of 4.1% among films, against a bar of 3.5% and 19% for predicting no change", "least_change_taken_as_resolved": "7%"}, "dielectric constant κ": {"bar": "missed, with an error in a change of 37% (45% among films), against a bar of 15% and 90% for predicting no change", "least_change_taken_as_resolved": "57%"}, "mean bond length": {"bar": "missed, with an error in a change of 2.7% among films, against a bar of 2% and 22% for predicting no change", "least_change_taken_as_resolved": "4%"}, "mean coordination number": {"bar": "missed, with an error in a change of 13% (15% among films), against a bar of 10% and 69% for predicting no change", "least_change_taken_as_resolved": "17%"}}}, "atoms_in_the_cell": {"Al": 6, "O": 69, "Sn": 21, "W": 6}, "density_g_per_cm3": 5.861, "youngs_modulus_gpa": 94.366, "mean_coordination": 5.333, "mean_bond_length_angstrom": 1.979, "formation_energy_ev_per_atom": -2.024, "static_dielectric_constant": 11.557, "refractive_index": 1.952, "tauc_gap_ev": 3.501, "bulk_modulus_gpa": 67.684, "shear_modulus_gpa": 37.221, "electronic_dielectric_constant": 3.654, "hse06_gap_between_levels_at_gamma_ev": 3.219, "failures": [], "structure_from_the_learned_potential": {"cubic_cell_side_angstrom": 11.189, "positions_angstrom": {"Al": [[11.029, 4.362, 5.84], [7.082, 7.177, 4.332], [6.193, 6.608, 7.368], [8.871, 4.762, 3.588], [1.962, 3.153, 7.91], [7.465, 7.844, 10.143]], "O": [[8.019, 6.097, 7.439], [6.18, 7.656, 8.928], [5.762, 3.0, 10.019], [2.41, 0.119, 10.119], [3.696, 5.327, 5.353], [2.205, 1.92, 0.956], [9.201, 5.577, 1.951], [7.219, 10.785, 11.029], [6.74, 1.142, 1.96], [10.323, 4.453, 10.184], [2.398, 7.011, 9.498], [8.893, 10.743, 2.178], [10.704, 9.123, 3.259], [4.415, 7.137, 7.313], [0.138, 0.018, 5.348], [8.612, 8.845, 9.338], [1.992, 4.899, 8.05], [10.205, 2.148, 0.208], [4.743, 0.947, 8.434], [2.9, 7.078, 1.957], [9.915, 0.701, 8.167], [6.809, 8.072, 5.943], [0.631, 4.856, 4.32], [1.706, 2.2, 4.106], [3.18, 2.871, 9.348], [6.421, 5.667, 5.618], [1.776, 7.123, 4.229], [8.083, 1.521, 9.628], [10.914, 7.029, 9.17], [1.669, 7.611, 6.904], [7.69, 3.556, 0.429], [2.369, 10.151, 3.244], [5.158, 2.942, 4.31], [5.797, 5.011, 8.444], [6.319, 10.723, 4.593], [4.222, 8.577, 4.69], [3.267, 9.519, 8.41], [3.457, 2.89, 6.835], [0.974, 9.528, 0.978], [5.246, 9.948, 6.865], [7.748, 8.44, 3.116], [8.765, 9.77, 5.385], [7.475, 10.791, 7.526], [10.894, 5.539, 7.163], [7.178, 4.132, 3.615], [2.129, 0.487, 7.385], [3.884, 0.961, 3.106], [4.757, 1.003, 0.108], [6.506, 2.797, 6.77], [5.752, 6.587, 3.176], [8.733, 6.453, 4.233], [8.996, 3.727, 8.118], [5.144, 5.738, 0.316], [8.617, 1.18, 4.611], [0.733, 2.973, 6.458], [5.238, 9.445, 2.236], [9.564, 8.596, 0.894], [11.139, 0.37, 2.376], [4.194, 8.541, 11.04], [0.725, 4.432, 1.678], [9.339, 4.119, 5.287], [8.06, 6.141, 10.202], [3.203, 4.661, 2.914], [9.416, 3.192, 2.778], [0.328, 6.897, 2.201], [0.682, 2.238, 8.785], [3.819, 0.267, 5.573], [10.182, 10.833, 10.658], [6.817, 8.088, 0.576]], "Sn": [[4.186, 7.919, 9.219], [9.874, 10.897, 4.073], [0.264, 1.043, 6.985], [9.924, 3.95, 0.951], [3.492, 2.171, 4.896], [9.551, 7.481, 2.634], [6.797, 1.646, 11.188], [3.247, 7.203, 5.637], [5.069, 3.082, 8.106], [9.973, 2.447, 9.448], [4.379, 10.336, 3.851], [9.477, 5.651, 8.77], [7.133, 9.795, 1.64], [4.88, 7.439, 1.361], [1.55, 8.449, 2.68], [8.531, 10.769, 9.288], [7.769, 4.268, 6.538], [5.153, 4.88, 4.082], [1.876, 0.883, 2.658], [6.519, 4.829, 10.492], [7.677, 2.22, 3.274]], "W": [[3.832, 10.935, 7.464], [7.086, 9.906, 6.023], [1.212, 6.516, 8.242], [1.595, 5.44, 2.885], [3.178, 1.523, 10.67], [10.487, 10.172, 1.062]]}}, "structure_relaxed_by_dft": {"cubic_cell_side_angstrom": 11.127, "positions_angstrom": {"Al": [[10.932, 4.357, 5.789], [7.064, 7.133, 4.34], [6.173, 6.616, 7.323], [8.818, 4.725, 3.572], [1.929, 3.195, 7.835], [7.423, 7.803, 10.107]], "O": [[7.972, 6.083, 7.411], [6.124, 7.603, 8.915], [5.622, 2.955, 10.046], [2.369, 0.184, 10.08], [3.684, 5.265, 5.341], [2.322, 2.016, 0.907], [9.141, 5.53, 1.932], [7.213, 10.688, 10.967], [6.719, 1.092, 1.974], [10.291, 4.44, 10.143], [2.347, 6.954, 9.505], [8.883, 10.679, 2.161], [10.677, 9.062, 3.214], [4.38, 7.074, 7.293], [0.179, 0.005, 5.285], [8.537, 8.78, 9.226], [2.011, 4.944, 7.885], [10.173, 2.1, 0.213], [4.631, 0.946, 8.48], [2.894, 6.995, 1.954], [9.864, 0.689, 8.102], [6.766, 8.021, 5.942], [0.584, 4.831, 4.263], [1.686, 2.194, 4.028], [3.139, 2.948, 9.259], [6.393, 5.623, 5.586], [1.76, 7.076, 4.214], [8.029, 1.518, 9.579], [10.814, 7.051, 9.113], [1.647, 7.647, 6.883], [7.651, 3.505, 0.421], [2.384, 10.105, 3.146], [5.18, 2.899, 4.339], [5.796, 4.957, 8.408], [6.29, 10.693, 4.568], [4.166, 8.556, 4.72], [3.23, 9.448, 8.398], [3.406, 2.846, 6.776], [0.987, 9.394, 0.912], [5.249, 9.901, 6.885], [7.726, 8.401, 3.129], [8.739, 9.695, 5.358], [7.452, 10.817, 7.459], [10.814, 5.523, 7.132], [7.114, 4.128, 3.515], [2.075, 0.425, 7.348], [3.904, 0.984, 3.067], [4.773, 0.854, 0.126], [6.453, 2.732, 6.794], [5.72, 6.574, 3.18], [8.719, 6.412, 4.223], [8.932, 3.709, 8.106], [5.096, 5.688, 0.333], [8.584, 1.154, 4.625], [0.714, 2.972, 6.374], [5.218, 9.388, 2.249], [9.489, 8.532, 0.864], [0.009, 0.353, 2.296], [4.164, 8.511, 11.012], [0.75, 4.37, 1.631], [9.236, 4.078, 5.275], [8.003, 6.097, 10.176], [3.217, 4.588, 2.897], [9.362, 3.148, 2.781], [0.336, 6.83, 2.17], [0.674, 2.261, 8.703], [3.794, 0.26, 5.55], [10.169, 10.732, 10.534], [6.791, 8.025, 0.608]], "Sn": [[4.135, 7.845, 9.205], [9.841, 10.819, 4.038], [0.254, 1.056, 6.911], [9.873, 3.902, 0.949], [3.462, 2.165, 4.851], [9.509, 7.423, 2.601], [6.748, 1.596, 0.01], [3.212, 7.139, 5.623], [4.986, 3.073, 8.08], [9.927, 2.427, 9.402], [4.348, 10.288, 3.834], [9.417, 5.638, 8.747], [7.107, 9.75, 1.657], [4.871, 7.399, 1.374], [1.556, 8.386, 2.659], [8.495, 10.706, 9.216], [7.69, 4.231, 6.563], [5.128, 4.84, 4.046], [1.916, 0.916, 2.553], [6.472, 4.777, 10.454], [7.612, 2.195, 3.306]], "W": [[3.786, 10.855, 7.436], [7.053, 9.87, 5.995], [1.18, 6.523, 8.195], [1.599, 5.385, 2.842], [3.27, 1.543, 10.554], [10.463, 10.096, 1.019]]}}, "run_times": ["melt and quench on the learned potential PET-MAD-S 1.6 (with VASP's single points, to correct its pressure), 6 runs (98 to 102 atoms): 2,033 to 4,803 s each on 16 vCPUs (AMD EPYC, Intel Xeon).", "r²SCAN+rVV10 relaxation in VASP, 6 runs (98 to 102 atoms): 303 to 3,990 s each on 16 vCPUs (AMD EPYC, Intel Xeon).", "r²SCAN response to a field in VASP, 4 runs (98 to 102 atoms): 1,471 to 3,350 s each on 16 vCPUs (AMD EPYC, Intel Xeon).", "r²SCAN+rVV10 force constants in VASP, 4 runs (98 to 102 atoms): 682 to 744 s each on 16 vCPUs (AMD EPYC, Intel Xeon).", "r²SCAN+rVV10 elastic constants in VASP, 6 runs (98 to 102 atoms): 1,141 to 2,550 s each on 16 vCPUs (AMD EPYC, Intel Xeon).", "HSE06 levels in VASP, 4 runs (98 to 102 atoms): 161 to 425 s each on 16 vCPUs (AMD EPYC, Intel Xeon).", "r²SCAN optical spectrum in VASP, 4 runs (98 to 102 atoms): 1,279 to 2,205 s each on 16 vCPUs (AMD EPYC, Intel Xeon)."]}